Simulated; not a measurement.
{"formula": "CaCdSbI", "space_group": "R-3m", "property": "spin–orbit splittings at the band edges", "method": {"name": "r²SCAN with spin–orbit coupling", "program": "dft", "known_error": "In our tests on 11 semiconductors with no atom heavier than tellurium, r²SCAN's split-off energies were typically 5% under the measured ones (in Carrier and Wei, arXiv:cond-mat/0403409), while its gaps are usually too narrow, and its spin splittings have had only one test against measurement (Sakano et al., arXiv:1205.3005)."}, "notes": ["The bands, and so the gap, were made self-consistent with spin–orbit coupling, with no atom moved.", "The crystal has an inversion, which with time reversal keeps every level twofold, so no band's spins are split.", "Coordinates of k are in the reciprocal axes of the conventional cell.", "The remaining notes are on the crystal's structure and ground state.", "Without spin–orbit coupling, a narrow gap in r²SCAN+rVV10 of a compound of Sb, Te, Hg or Tl can be too wide as well as too narrow.", "With spin–orbit coupling a gap in r²SCAN+rVV10 is usually too narrow, so it needn't be nearer the real one than the gap without."], "values": {"r²SCAN_gap_without_the_coupling_eV": 1.12, "r²SCAN_gap_with_the_coupling_eV": 0.93, "valence_top_at": "Γ", "conduction_bottom_at": "zone-boundary point k = (0, 0, 1.5)", "valence_spin_splitting_meV": 0, "valence_spin_splitting_coefficient_α_eV_Å": 0, "conduction_spin_splitting_meV": 0, "conduction_spin_splitting_coefficient_α_eV_Å": 0}, "structure": {"cell": {"a": 4.613, "c": 43.31}, "sites": [["Ca", "6c", 0, 0, 0.0885], ["Cd", "6c", 0, 0, 0.311], ["Sb", "6c", 0, 0, 0.3796], ["I", "6c", 0, 0, 0.2059]], "relaxed_in": "r²SCAN+rVV10", "starting_structure": "a calculated one from the Alexandria database"}, "ground_state": {"method": "r²SCAN+rVV10", "program": "dft", "energy_above_hull_meV_per_atom": 9, "magnetic_order": "none"}, "notes_on_the_results": {"notes": ["Without the coupling, neither edge is a threefold level that lies clear of the other bands, so no split-off energy is given."]}, "run_times": {"this_property": ["r²SCAN single point, 2 runs (8 atoms): 8 s (169 k-points) and 9 s (49 k-points) on 4 vCPUs.", "r²SCAN single point with band energies, 2 runs (8 atoms, 49 k-points): 7 s (bands at 8 k-points) and 16 s (bands at 41 k-points) on 4 vCPUs (AMD EPYC).", "r²SCAN+SOC single point with band energies (8 atoms, 49 k-points, with a search for the band edges over many further k-points): 12 s on 16 vCPUs (AMD EPYC).", "Together these used 5.9 vCPU-minutes."]}}